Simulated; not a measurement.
{"formula": "Hf2Zr", "space_group": "Cmcm", "property": "electric field gradients and quadrupole couplings", "method": {"name": "r²SCAN", "program": "dft", "known_error": "In our tests on 74 crystals, 83 quadrupole couplings of various elements lay typically 10% from the measured ones, and within 25% four times in five, though small ones can be far off."}, "notes": ["The gradients are for atoms at rest. Vzz is the tensor's principal value of largest size. A coupling is the size of eQVzz/h, for the isotope's tabulated quadrupole moment Q (Stone, IAEA, INDC(NDS)-0833, 2021). A site's number counts its element's sites in the structure's order.", "Spin–orbit coupling is left out, which can move the gradients at and beside Hf. In our tests it moved some heavy elements' by next to nothing, and Bi's in Bi₂Se₃ by over half."], "caution": "Some of these results are doubtful; see the notes after them.", "structure": {"cell": {"a": 3.216, "b": 16.716, "c": 5.074}, "sites": [["Hf", "4c", 0, 0.1131, 0.25], ["Hf", "4c", 0, 0.7762, 0.25], ["Zr", "4c", 0, 0.4438, 0.25]], "relaxed_in": "r²SCAN", "starting_structure": "a calculated one from the Alexandria database"}, "values": {"sites": {"Hf1": {"Vzz_1e21_V_per_m2": 11.4, "asymmetry": 0.24, "Vzz_axis": "along c", "isotope": "177Hf", "quadrupole_coupling_size_MHz": 925, "highest_NQR_line_MHz": 197}, "Hf2": {"Vzz_1e21_V_per_m2": 8.16, "asymmetry": 0.51, "Vzz_axis": "along c", "isotope": "177Hf", "quadrupole_coupling_size_MHz": 665, "highest_NQR_line_MHz": 139}, "Zr": {"Vzz_1e21_V_per_m2": 4.85, "asymmetry": 0.13, "isotope": "91Zr", "quadrupole_coupling_size_MHz": 20.6, "highest_NQR_line_MHz": 6.17}}}, "ground_state": {"method": "r²SCAN", "program": "dft", "energy_above_hull_meV_per_atom": 19, "magnetic_order": "none"}, "notes_on_the_results": {"notes": ["At Zr, a coarser mesh of k-points may change the gradient by up to a quarter, or by 0.04 × 10²¹ V/m² where it is small."]}, "run_times": {"this_property": ["r²SCAN single point with electric field gradients, 2 runs (6 atoms): 16 s (1,440 k-points) and 18 s (2,750 k-points) on 16 vCPUs (AMD EPYC)."]}}